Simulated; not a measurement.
{"formula": "Tl2UCl4F2", "space_group": "C2/m", "property": "refractive index and optical absorption", "method": {"name": "r²SCAN+rVV10 by independent particles, moved to HSE06's gap, without excitons, local fields, phonons or spin–orbit coupling", "program": "dft", "known_error": "We have no test on magnets, and in our tests on 54 other crystals with direct gaps over 1.2 eV, it missed the refractive index measured below the gap by 3% on average."}, "notes": ["Spin–orbit coupling, which is left out, splits a partly filled f shell, and may change the gap and this spectrum markedly.", "The onsets share the error of HSE06's gap. We have no test on such magnets, and in our tests on four magnetic dioxides of actinides HSE06 missed the measured gap by 0.3 eV on average.", "The remaining notes are on the crystal's structure and ground state.", "A partly filled 5f shell has several states in r²SCAN, and a calculation can end in one that is up to 0.1 eV per atom above the lowest, with another gap and another ranking of the magnetic orders. In our tests against measurement, r²SCAN bound uranium's fluorides and chlorides too strongly, by 0.06 to 0.24 eV per atom, and most at its highest valences.", "The ground state's moments on uranium are the spins alone, without the orbital moments that spin–orbit coupling brings. The real moments on uranium, and their order, may be quite different, or they may vanish.", "r²SCAN puts the filled 5f levels of uranium too high and the empty ones too low, so the real gap may be much wider than r²SCAN's, as it was by 1.5 to 2 eV in our tests of three dioxides.", "With spin–orbit coupling a gap in r²SCAN+rVV10 is usually too narrow, so it needn't be nearer the real one than the gap without.", "r²SCAN+rVV10 can choose the wrong magnetic order, or give one to a crystal that really has none."], "caution": "The crystal's structure or ground state is in some doubt; see the notes after the results.", "values": {"refractive_index_at_long_wavelengths": 1.84, "electronic_permittivity": 3.39, "refractive_index_at_589_nm": 1.87, "refractive_index_at_589_nm_by_polarisation": {"at 46° from c": 1.81, "at 13° from b": 1.89, "at 40° from a": 1.9}, "birefringence_at_long_wavelengths": 0.083, "birefringence_at_589_nm": 0.092, "abbe_number": 40, "onset_of_direct_absorption_at_1_per_μm_eV": 5.11, "onset_above_band_gap_eV": 1.49, "onset_of_direct_absorption_at_10_per_μm_eV": 6.15, "direct_absorption_at_589_nm_per_μm": 0, "efficiency_of_an_ideal_solar_cell_0.5_μm_thick_by_direct_absorption_percent": 0.1}, "structure": {"cell": {"a": 11.202, "b": 7.505, "c": 5.463, "beta": 98.14}, "sites": [["Tl", "4i", 0.3377, 0, 0.6917], ["U", "2a", 0, 0, 0], ["Cl", "8j", 0.1118, 0.2592, 0.7822], ["F", "4i", 0.1418, 0, 0.2881]], "relaxed_in": "r²SCAN+rVV10", "starting_structure": "a calculated one from the Alexandria database"}, "ground_state": {"method": "r²SCAN+rVV10", "program": "dft", "energy_above_hull_meV_per_atom": 26, "magnetic_order": "antiferromagnetic"}, "notes_on_the_results": {"notes": ["Every transition is moved up by 2.20 eV, which makes the least direct gap 3.64 eV, as in HSE06. That is also its band gap, to within 0.02 eV.", "The transition across r²SCAN+rVV10's least direct gap is forbidden or nearly so: its Kane energy 2|p|²/m is under 0.01 eV. No transition at that point up to 3.0 eV higher has a mean Kane energy of 1 eV.", "Direct absorption that is under 1 per μm, but can still matter in a thick piece, begins at the least direct gap of 3.64 eV.", "Some polarisation reaches 1 per μm at 4.97 eV, and at 5.67 eV all of them do, a spread of 0.70 eV. The first polarisation lies at 23° from b and the last at 44° from c, 67° apart. In between, the strongest absorption falls back to 1.2 per μm, at 5.05 eV.", "Up to 11 eV, the mean ε₂, smoothed by 0.1 eV, has peaks of 6.7 at 8.8 eV and 6.9 at 9.4 eV.", "The shift exceeds the gap that it corrects, so the strength of the absorption near the edge is uncertain. Where that absorption is strong, the index is uncertain too, even at long wavelengths. In a magnet one shift for all transitions is crude, and those within an ion's own shell, which colour many such crystals, are missing. Its magnetic order, with its orbitals, has less symmetry than the given structure, and so adds to any difference between polarisations. Domains, or warmth, would average that part out. With Tl and uranium, spin–orbit coupling could lower the edge by anything from almost nothing to about 1.2 eV, and no value from this spectrum is corrected for that. If p, d or f levels of Tl and uranium form a band edge, spin–orbit coupling mixes them, which can brighten a weak or forbidden transition, though not one that parity forbids, and can shrink the spread between polarisations. r²SCAN+rVV10 misplaces the f levels of uranium, so the transitions from or to them are unreliable.", "The remaining notes are on the crystal's structure and ground state.", "In its magnetic order, a distortion strains the crystal by up to 0.3% and shifts atoms by up to 0.06 Å, which is averaged out in the structure that is given.", "The ground state's band edges weren't searched for again with spin–orbit coupling, so its gap with that may be too wide."]}, "run_times": {"this_property": ["HSE06 single point with band energies, 2 runs (36 atoms, 8 k-points, bands at 5 k-points, spin-polarised): 23 to 66 min each on 32 vCPUs (Intel Xeon).", "PBEsol+U single point, 2 runs (36 atoms, 6 k-points, spin-polarised): 51 s to 18 min each on 4 vCPUs (Intel Xeon).", "PBEsol+U search for the lowest filling of the orbitals (36 atoms, 6 k-points, spin-polarised, light settings): 23 min on 4 vCPUs (Intel Xeon).", "r²SCAN+rVV10 single point with independent-particle optics, with its SCF unconverged, 4 runs (36 atoms, 64 k-points, spin-polarised): from 10 min (1 k-point for the optics, 102 empty bands) to 50 min (212 empty bands) on 16 vCPUs (Intel Xeon), summing to 1.8 h.", "r²SCAN+rVV10 single point with independent-particle optics, 2 runs (36 atoms, 64 k-points, spin-polarised): 32 min (1 k-point for the optics, 102 empty bands) and 88 min (212 empty bands, k·p interpolation between the k-points) on 32 vCPUs (Intel Xeon).", "Together these used 143 vCPU-hours."]}}